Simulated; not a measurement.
{"formula": "Cs2Hg6S7", "space_group": "P4_2nm", "property": "relaxed structure and ground state", "method": {"name": "RPBE", "program": "dft", "in_general": "The crystal is relaxed with density functional theory in a plane-wave PAW code, using RPBE, a GGA functional, with spin. DFT starts from a learned potential's guess (PET-MAD or PET-OMat) where that lies near the starting structure, and from the starting structure too where the guess goes far. A few collinear magnetic orders are tried wherever a moment survives, and the relaxation keeps the starting symmetry unless such an order lowers it. All this is at 0 K, for perfectly ordered crystals, without zero-point energy, spin–orbit coupling, a Hubbard U or long-range dispersion forces."}, "values": {"volume_Å3_per_atom": 31.43, "density_g_per_cm3": 5.97, "formation_energy_eV_per_atom": -0.279, "band_gap_eV": 0.58, "least_direct_gap_eV": 0.6, "magnetic_order": "none"}, "structure": {"cell": {"a": 14.718, "c": 4.352}, "sites": [["Cs", "4c", 0.1729, 0.1729, 0], ["Hg", "4c", 0.4048, 0.4048, 0.1238], ["Hg", "8d", 0.0676, 0.6535, -0.0052], ["S", "2a", 0, 0, 0.3112], ["S", "4c", 0.3186, 0.3186, 0.4792], ["S", "8d", 0.0266, 0.3138, 0.4954]], "relaxed_in": "RPBE", "starting_structure": "a measured one from the Crystallography Open Database", "before_relaxation": {"space_group": "P4_2nm", "cell": {"a": 14.063, "c": 4.189}, "sites": [["Cs", "4c", 0.1689, 0.1689, 0], ["Hg", "4c", 0.4008, 0.4008, 0.1013], ["Hg", "8d", 0.0741, 0.6525, 0.0085], ["S", "2a", 0, 0, 0.2851], ["S", "4c", 0.3172, 0.3172, 0.5038], ["S", "8d", 0.0207, 0.308, 0.5071]]}}, "measured": ["Measured at 215 K: a = 14.063 Å and c = 4.189 Å (Bugaris and Ibers, Acta Crystallographica E, 2008; COD 2219453). The relaxed volume is 13.8% larger. In the measured cell, the relaxed fractional coordinates put every atom within 0.15 Å of its measured place."], "notes_on_the_results": {"notes": ["Relaxed Cs₂Hg₆S₇: space group P4_2nm, 30 atoms in the primitive cell, 31.43 Å³ per atom, 5.97 g/cm³", "Neighbours: Cs has 7 S at 3.68 to 3.85 Å. Hg1 has 2 S at 2.37 and 2.40 Å (174° apart) [1 more S at 3.33 Å]. Hg2 has 4 S (3 at 2.56 to 2.63 and 1 at 2.95 Å) [HgS₄, with angles of 98 to 120°]. S1 has 2 Hg at 2.40 Å (111° apart) and 2 Cs at 3.85 Å. S2 has 3 Hg (1 at 2.37 and 2 at 2.95 Å) and 2 Cs at 3.68 and 3.79 Å. S3 has 3 Hg (1 at 2.56, 1 at 2.62 and 1 at 2.63 Å) and 2 Cs at 3.69 and 3.71 Å. The shortest Hg–Hg distance is 3.96 Å.", "Formation energy: −0.279 eV per atom, from bcc Cs (space group Im-3m), fcc Hg (space group Fm-3m, not its usual form) and orthorhombic S₈ (space group Fddd).", "Magnetism: no moments survive from a start with parallel spins.", "Band gap (RPBE): 0.58 eV, indirect, from a point near k = (0.22, 0, 0) to Γ. At their nearest, the two edges' k-points lie 0.09 Å⁻¹ apart. The least direct gap is 0.60 eV, at Γ. Here k is in the reciprocal axes of the conventional cell."]}, "run_times": {"this_calculation": ["RPBE single point, 3 runs (30 atoms): from 30 s (12 k-points, spin-polarised) to 43 s (48 k-points) on 4 vCPUs (AMD EPYC), summing to 1.9 min.", "RPBE relaxation (30 atoms, 20 k-points, 7 steps): 22 s on 16 vCPUs (AMD EPYC).", "RPBE single point with band energies, 2 runs (30 atoms, 32 k-points): 26 s (bands at 11 k-points) and 78 s (bands at 42 k-points) on 16 vCPUs (Intel Xeon).", "Together these used 41 vCPU-minutes."]}}